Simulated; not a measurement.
{"material": "amorphous As₃₇Ga₁₂Te₂₈.₁Se₂₂.₉", "family": "chalcogenide glasses", "design": {"Ge": 0, "As": 37, "Sb": 0, "Si": 0, "Ga": 12, "chalcogens": {"Te": 55, "Se": 45}}, "nominal_atomic_percent": {"As": 37, "Ga": 12, "Te": 28.05, "Se": 22.95}, "method": "A learned potential (a NEP fitted to r²SCAN-D3) cooled 16 melts of about 400 atoms from 1400 K at 0.5 K/ps in LAMMPS. The melts were cooled under 0.1 GPa, which was then released. The densities and neighbours are the potential's, at 300 K, over the 16 that stayed amorphous. The mean coordination counts an atom's neighbours, which lie within 1.18 times the sum of the covalent radii. The neighbours are counted in the same way. The rest are means over small cells, which the potential quenched faster. r²SCAN-D3 in the DFT code relaxed the atoms without spin, in a cell whose volume the potential had set, and HSE06 was run on the result. A gap lies between a cell's highest filled and lowest empty levels at Γ. The gap without tail states leaves about four orbitals per hundred atoms out of each band. The formation energy is from the elements' crystals, with no correction. The quench is many orders of magnitude faster than any real melt's, and the glass has no hydrogen or pores, so a deposited film may be denser or lighter. This composition may crystallise or unmix when it is really melted. In tests r²SCAN-D3 lowered the potential's resting cells by 20 to 75 meV/atom, so the potential's structures are approximate.", "check_against_measurements": {"summary": "This method's density was compared with 44 bulk chalcogenide glasses. It was 5% low on average and 12% low at worst, and a change between any two was off by 4.4% (root mean square). Between like glasses of one series it did no better than keeping the volume of an atom constant. The error follows the composition, for a reason that is unchecked. Ge–As–Se glasses with at most 25% Ge and at least 60% Se were 6 to 10% too light and GeS₂ 12%, while selenides with 33 to 40% Ge were within 2%, glasses with Ga within about 3%, and tellurides 0 to 5% too light. The number density is the same quantity over the known mean mass, so it has the same errors. No deposited film was compared, and nor was any gap, formation energy or coordination number.", "properties": {"density": {"bar": "met", "least_change_taken_as_resolved": "13%"}, "number density": {"bar": "met", "least_change_taken_as_resolved": "13%"}}}, "density_g_per_cm3": {"mean": 4.928, "standard_error": 0.009}, "atoms_per_nm3": {"mean": 32.975, "standard_error": 0.058}, "mean_coordination": {"mean": 2.722, "standard_error": 0.005}, "formation_energy_ev_per_atom": {"mean": -0.086, "standard_error": 0.003}, "r2scan_gap_ev": {"mean": 0.471, "standard_error": 0.131}, "r2scan_gap_without_tail_states_ev": {"mean": 1.24, "standard_error": 0.048}, "hse06_gap_ev": {"mean": 0.698, "standard_error": 0.189}, "hse06_gap_without_tail_states_ev": {"mean": 1.623, "standard_error": 0.057}, "each_glass_density_g_per_cm3": [4.897, 4.919, 4.977, 4.91, 4.896, 4.943, 4.893, 4.903, 4.928, 4.9, 4.87, 4.945, 4.954, 4.972, 4.968, 4.976], "neighbours": {"As": {"As": {"number": 1.581, "distance_angstrom": 2.513}, "Ga": {"number": 0.042, "distance_angstrom": 2.506}, "Se": {"number": 0.487, "distance_angstrom": 2.425}, "Te": {"number": 0.931, "distance_angstrom": 2.671}}, "Ga": {"As": {"number": 0.13, "distance_angstrom": 2.506}, "Se": {"number": 2.671, "distance_angstrom": 2.436}, "Te": {"number": 1.198, "distance_angstrom": 2.646}}, "Se": {"As": {"number": 0.786, "distance_angstrom": 2.425}, "Ga": {"number": 1.396, "distance_angstrom": 2.436}, "Te": {"number": 0.033, "distance_angstrom": 2.652}}, "Te": {"As": {"number": 1.228, "distance_angstrom": 2.671}, "Ga": {"number": 0.513, "distance_angstrom": 2.646}, "Se": {"number": 0.027, "distance_angstrom": 2.652}, "Te": {"number": 0.403, "distance_angstrom": 2.867}}}, "small_cells": {"asked": 6, "relaxed": 6, "with_hse06": 6, "whose_relaxation_ended_early": 0, "with_crystalline_order": 0}, "run_times": ["a learned potential's quench at 0.5 K/ps in LAMMPS, 4 melts to a run, 4 runs (399 to 400 atoms): 5,647 to 7,575 s each on 4 vCPUs (AMD EPYC).", "a learned potential's quench of 6 small cells in LAMMPS (78 atoms): 193 s on 4 vCPUs (Intel Xeon).", "r²SCAN-D3 relaxation, 6 runs (78 to 82 atoms): 207 to 365 s each on 16 vCPUs (AMD EPYC, Intel Xeon).", "r²SCAN-D3 single point, 6 runs (78 to 82 atoms): 9 to 51 s each on 16 vCPUs (AMD EPYC, Intel Xeon).", "HSE06 single point, 6 runs (78 to 82 atoms): 29 to 51 s each on 16 vCPUs (AMD EPYC, Intel Xeon)."]}